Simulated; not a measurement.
{"formula": "K2Pu3Cl8", "space_group": "C2/m", "property": "refractive index and optical absorption", "method": {"name": "r²SCAN+rVV10 by independent particles, moved to HSE06's gap, without excitons, local fields, phonons or spin–orbit coupling", "program": "dft", "known_error": "In our test on PbTe, whose gap spin–orbit coupling nearly closes, this method falsely made it a solar cell of 28% efficiency."}, "notes": ["Spin–orbit coupling, which is left out, splits a partly filled f shell, and may change the gap and this spectrum markedly.", "The onsets share the error of HSE06's gap. We have no test on such magnets, and in our tests on four magnetic dioxides of actinides HSE06 missed the measured gap by 0.3 eV on average.", "Coordinates of k are in the reciprocal axes of the conventional cell.", "The remaining notes are on the crystal's structure and ground state.", "A partly filled 5f shell has several states in r²SCAN, and a calculation can end in one that is up to 0.1 eV per atom above the lowest, with another gap and another ranking of the magnetic orders. In our tests, r²SCAN put plutonium's dihalides, Pu₂Cl₅ and Pu₂Br₅ 50 to 150 meV per atom below mixtures of the metal and the trihalide. That is doubtful, since a study of the phase diagram of Pu and PuCl₃ found no lower chloride (Los Alamos report LADC-5728).", "r²SCAN puts the filled 5f levels of plutonium too high and the empty ones too low, so the real gap may be much wider than r²SCAN's, as it was by 1.5 to 2 eV in our tests of three dioxides.", "With spin–orbit coupling a gap in r²SCAN+rVV10 is usually too narrow, so it needn't be nearer the real one than the gap without.", "r²SCAN+rVV10 can choose the wrong magnetic order, or give one to a crystal that really has none."], "caution": "Some of these results are doubtful; see the notes after them.", "structure": {"cell": {"a": 15.9, "b": 7.604, "c": 6.761, "beta": 104.95}, "sites": [["K", "4i", 0.2575, 0, 0.8199], ["Pu", "2a", 0, 0, 0], ["Pu", "4h", 0, 0.2341, 0.5], ["Cl", "4i", 0.1262, 0, 0.3885], ["Cl", "4i", 0.3906, 0, 0.5741], ["Cl", "8j", 0.1121, 0.2495, 0.8988]], "relaxed_in": "r²SCAN+rVV10", "starting_structure": "a calculated one from the Alexandria database"}, "values": {"refractive_index_at_long_wavelengths": 2.93, "electronic_permittivity": 8.56, "refractive_index_at_589_nm": 1.5, "refractive_index_at_589_nm_by_polarisation": {"at 3° from c": 1.3, "along b": 1.26, "nearly perpendicular to the bc plane": 1.88}, "birefringence_at_long_wavelengths": 1.843, "birefringence_at_589_nm": 0.615, "abbe_number": null, "onset_of_direct_absorption_at_1_per_μm_eV": 0.52, "onset_above_band_gap_eV": 0.19, "onset_of_direct_absorption_at_10_per_μm_eV": 0.55, "direct_absorption_at_589_nm_per_μm": 5.7, "efficiency_of_an_ideal_solar_cell_0.5_μm_thick_by_direct_absorption_percent": 6.1}, "ground_state": {"method": "r²SCAN+rVV10", "program": "dft", "energy_above_hull_meV_per_atom": 65, "magnetic_order": "ferromagnetic", "kind_of_order_is_decided_in_this_method": false}, "notes_on_the_results": {"notes": ["Spin–orbit coupling takes much of r²SCAN+rVV10's gap, so this spectrum, which lacks it, may be far from the real one.", "Every transition is moved up by 0.30 eV, which makes the least direct gap 0.52 eV, as in HSE06. The band gap in HSE06 is 0.33 eV, and without phonons nothing is absorbed between the two.", "The transition across r²SCAN+rVV10's least direct gap, at a point near k = (0.8, 0, 0.32), is weak: its Kane energy 2|p|²/m is 0.10 eV, as a mean over polarisations. No transition at that point up to 3.0 eV higher has a mean Kane energy of 1 eV. But absorption is strong just above that gap, so the transition across the least direct gap doesn't describe the edge.", "Some polarisation reaches 1 per μm at 0.52 eV, and at 1.49 eV all of them do, a spread of 0.97 eV. The first polarisation lies along b and the last perpendicular to the bc plane, 90° apart.", "Up to 8 eV, the mean ε₂, smoothed by 0.1 eV, has peaks of 9.6 at 0.6 eV, 4.6 at 1.4 eV and 0.86 at 3.6 eV.", "Light of 589 nm lies above the direct gap, so the index there is the real part of a complex one, which we haven't tested and which can change fast with the wavelength. The mean index rises by 0.1769 from 656 to 486 nm, for an Abbe number of 2.8, which doesn't count, since the crystal absorbs at or near those wavelengths.", "Sunlight (AM1.5G) offers 68.4 mA/cm² above the band gap of 0.33 eV, of which a film 500 nm thick on a mirror, with no reflection at its front, absorbs 66.0 by direct transitions. With only the radiative loss of a perfect absorber with that gap, a film's efficiency would be 6.1%. That is as uncertain as the absorption near the edge.", "The shift exceeds the gap that it corrects, so the strength of the absorption near the edge is uncertain. Where that absorption is strong, the index is uncertain too, even at long wavelengths. In a magnet one shift for all transitions is crude, and those within an ion's own shell, which colour many such crystals, are missing. With Pu, spin–orbit coupling could lower the edge by anything from almost nothing to about 1.2 eV, and no value from this spectrum is corrected for that. If p, d or f levels of Pu form a band edge, spin–orbit coupling mixes them, which can brighten a weak or forbidden transition, though not one that parity forbids, and can shrink the spread between polarisations. r²SCAN+rVV10 misplaces the f levels of Pu, so the transitions from or to them are unreliable.", "The remaining notes are on the crystal's structure and ground state.", "The ground state's moments on plutonium are the spins alone, without the orbital moments that spin–orbit coupling brings. The real moments on plutonium, and their order, may be quite different, or they may vanish.", "The magnetic order is undecided, since the lowest states are too close to rank with confidence."]}, "run_times": {"this_property": ["HSE06 single point with band energies, 4 runs (13 atoms, 24 k-points, spin-polarised): from 9.5 min (bands at 5 k-points) to 15 min (bands at 15 k-points) on 16 vCPUs (Intel Xeon), summing to 50 min.", "PBEsol+U single point, 2 runs (13 atoms, 9 k-points, spin-polarised): 28 to 44 s each on 4 vCPUs (Intel Xeon).", "PBEsol+U search for the lowest filling of the orbitals (13 atoms, 9 k-points, spin-polarised, light settings): 4.4 min on 4 vCPUs (Intel Xeon).", "r²SCAN+rVV10 single point with independent-particle optics, 2 runs (13 atoms, 96 k-points, spin-polarised): 98 s (1 k-point for the optics, 54 empty bands) and 18 min (106 empty bands, k·p interpolation between the k-points) on 16 vCPUs (Intel Xeon).", "Together these used 19 vCPU-hours."]}}